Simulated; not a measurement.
{"formula": "Ce3CoAlS7", "space_group": "P6_3", "property": "infrared spectrum", "method": {"name": "PBEsol+U (U = 4 eV on Ce and 3.32 eV on Co), from the harmonic vibrations at Γ and the Born charges", "program": "dft", "known_error": "In our tests of r²SCAN on 200 measured infrared and Raman lines of 41 crystals, half of the frequencies were within 1.6% and nine in ten within 7%, soft ones worst, but no intensity was compared with a measurement; none of those tests was on a magnet or was in PBEsol+U."}, "notes": ["By symmetry, the optical modes are 12E2, seen in Raman spectra alone; 11A + 11E1, seen in both Raman and infrared spectra; and 12B, seen in neither.", "Only a few kinds of bond are examined in naming a mode's motion, so it may also stretch others.", "The lines are at their harmonic, transverse frequencies. Stability away from Γ wasn't calculated. Intensities are areas, averaged over directions and for a mole of the formula as it's written. A relative one has the largest as 100, and is null where symmetry forbids the line. Brackets give the direction of the field that is absorbed. Only the main shares of the kinetic energy are given.", "HSE06, or a U, can also open a gap in a crystal that is really a metal, and an insulator's response then doesn't apply to it.", "The remaining notes are on the crystal's structure and ground state.", "r²SCAN leaves the 4f electron of trivalent Ce at the Fermi level, which can make an insulator a metal. A partly filled 4f shell has several states in r²SCAN, and a calculation can end in one that is up to 0.1 eV per atom above the lowest.", "Without a U, r²SCAN can turn an insulating sulfide or selenide with moments into a metal, as r²SCAN did GaV₄S₈ in our tests, though most such metals had no gap in HSE06 either.", "r²SCAN can give a metal moments that are too large, or that the real one lacks, and can choose the wrong order."], "caution": "Some of these results are doubtful; see the notes after them.", "structure": {"cell": {"a": 9.958, "c": 6.104}, "sites": [["Ce", "6c", 0.1437, 0.3712, 0], ["Co", "2a", 0, 0, 0.3126], ["Al", "2b", "1/3", "2/3", 0.4259], ["S", "2b", "1/3", "2/3", 0.7898], ["S", "6c", 0.0928, 0.2307, 0.5744], ["S", "6c", 0.0967, 0.5756, 0.2786]], "relaxed_in": "r²SCAN", "starting_structure": "a calculated one from the Open Quantum Materials Database"}, "values": {"infrared_active_lines": 22, "strongest_line_cm-1": 263, "its_intensity_km_per_mol": 947, "total_intensity_km_per_mol": 5977, "highest_polar_longitudinal_frequency_cm-1": 482, "lines": [{"frequency_cm-1": 49, "symmetry": "A (∥ c)", "relative_intensity": 0, "raman_active": true, "kinetic_energy": "Ce 83%, S 15%"}, {"frequency_cm-1": 71, "symmetry": "E2", "relative_intensity": null, "raman_active": true, "kinetic_energy": "Ce 84%"}, {"frequency_cm-1": 74, "symmetry": "E1 (⊥ c)", "relative_intensity": 1, "raman_active": true, "kinetic_energy": "Ce 87%"}, {"frequency_cm-1": 76, "symmetry": "B", "relative_intensity": null, "raman_active": false, "kinetic_energy": "Ce 90%"}, {"frequency_cm-1": 78, "symmetry": "A (∥ c)", "relative_intensity": 0, "raman_active": true, "kinetic_energy": "Co 68%, S 17%"}, {"frequency_cm-1": 81, "symmetry": "E2", "relative_intensity": null, "raman_active": true, "kinetic_energy": "Ce 82%"}, {"frequency_cm-1": 91, "symmetry": "B", "relative_intensity": null, "raman_active": false, "kinetic_energy": "Ce 79%"}, {"frequency_cm-1": 100, "symmetry": "E1 (⊥ c)", "relative_intensity": 7, "raman_active": true, "kinetic_energy": "Ce 45%, Co 34%, S 20%"}, {"frequency_cm-1": 103, "symmetry": "E2", "relative_intensity": null, "raman_active": true, "kinetic_energy": "Ce 67%, S 16%"}, {"frequency_cm-1": 112, "symmetry": "E1 (⊥ c)", "relative_intensity": 5, "raman_active": true, "kinetic_energy": "Ce 49%, S 32%"}, {"frequency_cm-1": 118, "symmetry": "E2", "relative_intensity": null, "raman_active": true, "kinetic_energy": "Co 59%, S 20%, Ce 18%"}, {"frequency_cm-1": 136, "symmetry": "B", "relative_intensity": null, "raman_active": false, "kinetic_energy": "Ce 94%"}, {"frequency_cm-1": 139, "symmetry": "E1 (⊥ c)", "relative_intensity": 48, "raman_active": true, "kinetic_energy": "S 51%, Ce 26%, Al 22%"}, {"frequency_cm-1": 141, "symmetry": "E2", "relative_intensity": null, "raman_active": true, "kinetic_energy": "S 54%, Al 29%"}, {"frequency_cm-1": 150, "symmetry": "A (∥ c)", "relative_intensity": 81, "raman_active": true, "kinetic_energy": "S 69%, Co 20%"}, {"frequency_cm-1": 161, "symmetry": "A (∥ c)", "relative_intensity": 39, "raman_active": true, "kinetic_energy": "S 64%, Ce 27%"}, {"frequency_cm-1": 169, "symmetry": "E1 (⊥ c)", "relative_intensity": 27, "raman_active": true, "kinetic_energy": "S 84%"}, {"frequency_cm-1": 171, "symmetry": "B", "relative_intensity": null, "raman_active": false, "kinetic_energy": "Co 63%, S 34%"}, {"frequency_cm-1": 171, "symmetry": "A (∥ c)", "relative_intensity": 13, "raman_active": true, "kinetic_energy": "Ce 84%"}, {"frequency_cm-1": 179, "symmetry": "E2", "relative_intensity": null, "raman_active": true, "kinetic_energy": "S 82%, Co 16%"}, {"frequency_cm-1": 182, "symmetry": "B", "relative_intensity": null, "raman_active": false, "kinetic_energy": "S 94%"}, {"frequency_cm-1": 196, "symmetry": "E2", "relative_intensity": null, "raman_active": true, "kinetic_energy": "S 82%"}, {"frequency_cm-1": 197, "symmetry": "A (∥ c)", "relative_intensity": 1, "raman_active": true, "kinetic_energy": "S 84%"}, {"frequency_cm-1": 198, "symmetry": "B", "relative_intensity": null, "raman_active": false, "kinetic_energy": "S 56%, Ce 21%, Al 17%"}, {"frequency_cm-1": 203, "symmetry": "E1 (⊥ c)", "relative_intensity": 53, "raman_active": true, "kinetic_energy": "S 80%"}, {"frequency_cm-1": 216, "symmetry": "E2", "relative_intensity": null, "raman_active": true, "kinetic_energy": "S 96%"}, {"frequency_cm-1": 217, "symmetry": "E1 (⊥ c)", "relative_intensity": 74, "raman_active": true, "kinetic_energy": "S 80%, Co 16%"}, {"frequency_cm-1": 228, "symmetry": "E2", "relative_intensity": null, "raman_active": true, "kinetic_energy": "S 90%"}, {"frequency_cm-1": 230, "symmetry": "E1 (⊥ c)", "relative_intensity": 4, "raman_active": true, "kinetic_energy": "S 88%"}, {"frequency_cm-1": 239, "symmetry": "A (∥ c)", "relative_intensity": 0, "raman_active": true, "kinetic_energy": "S 91%"}, {"frequency_cm-1": 244, "symmetry": "B", "relative_intensity": null, "raman_active": false, "kinetic_energy": "S 76%, Co 22%"}, {"frequency_cm-1": 251, "symmetry": "E2", "relative_intensity": null, "raman_active": true, "kinetic_energy": "S 93%"}, {"frequency_cm-1": 252, "symmetry": "A (∥ c)", "relative_intensity": 9, "raman_active": true, "kinetic_energy": "S 86%"}, {"frequency_cm-1": 254, "symmetry": "B", "relative_intensity": null, "raman_active": false, "kinetic_energy": "S 93%"}, {"frequency_cm-1": 263, "symmetry": "E1 (⊥ c)", "relative_intensity": 100, "raman_active": true, "kinetic_energy": "S 88%"}, {"frequency_cm-1": 264, "symmetry": "B", "relative_intensity": null, "raman_active": false, "kinetic_energy": "S 93%"}, {"frequency_cm-1": 265, "symmetry": "A (∥ c)", "relative_intensity": 17, "raman_active": true, "kinetic_energy": "S 91%"}, {"frequency_cm-1": 277, "symmetry": "B", "relative_intensity": null, "raman_active": false, "kinetic_energy": "S 91%"}, {"frequency_cm-1": 287, "symmetry": "E2", "relative_intensity": null, "raman_active": true, "kinetic_energy": "S 97%"}, {"frequency_cm-1": 293, "symmetry": "E1 (⊥ c)", "relative_intensity": 11, "raman_active": true, "kinetic_energy": "S 94%"}, {"frequency_cm-1": 343, "symmetry": "A (∥ c)", "relative_intensity": 2, "raman_active": true, "kinetic_energy": "S 99%"}, {"frequency_cm-1": 344, "symmetry": "B", "relative_intensity": null, "raman_active": false, "kinetic_energy": "S 98%"}, {"frequency_cm-1": 421, "symmetry": "E1 (⊥ c)", "relative_intensity": 84, "raman_active": true, "kinetic_energy": "Al 58%, S 41%", "motion": "stretches Al–S"}, {"frequency_cm-1": 434, "symmetry": "E2", "relative_intensity": null, "raman_active": true, "kinetic_energy": "Al 58%, S 41%", "motion": "stretches Al–S"}, {"frequency_cm-1": 466, "symmetry": "A (∥ c)", "relative_intensity": 54, "raman_active": true, "kinetic_energy": "Al 60%, S 40%", "motion": "stretches Al–S"}, {"frequency_cm-1": 471, "symmetry": "B", "relative_intensity": null, "raman_active": false, "kinetic_energy": "Al 62%, S 38%", "motion": "stretches Al–S"}]}, "ground_state": {"method": "r²SCAN", "program": "dft", "energy_above_hull_meV_per_atom": 0, "magnetic_order": "ferromagnetic", "kind_of_order_is_decided_in_this_method": false}, "notes_on_the_results": {"notes": ["In r²SCAN the gap is under 0.3 eV, so the crystal was relaxed again in PBEsol+U, with a U of 4 eV on Ce and 3.32 eV on Co. These results are for that crystal, and the structure that is given is the one from which it began. The new cell is 1.3% smaller, and its gap on the k-mesh is 0.72 eV.", "The second strongest line, at 421 cm⁻¹, is 84% as strong as the strongest, so a small error could make them change places.", "The Born charges, as means over directions and each element's atoms, are 4.24 for Ce, 1.73 for Co, 2.58 for Al and −2.43 for S. A line's dipole needn't follow from the mean Born charges, since their principal values run from 3.42 to 5.41 for Ce, from 1.21 to 2.77 for Co and from −3.02 to −1.84 for S.", "The crystal has no gap in r²SCAN, and a separate run found one of 1.80 eV in HSE06.", "The remaining notes are on the crystal's structure and ground state.", "The magnetic order is undecided, since the lowest states are too close to rank with confidence."]}, "run_times": {"this_property": ["r²SCAN+U single point, with its SCF unconverged (24 atoms, 36 k-points, spin-polarised): 34 min on 4 vCPUs (Intel Xeon).", "r²SCAN+U single point, 2 runs (24 atoms, spin-polarised): 4.8 min (200 k-points) and 5.5 min (36 k-points) on 16 vCPUs.", "r²SCAN+U single point, 10 runs (24 atoms, spin-polarised): from 42 s (12 k-points, light settings) to 12 min (36 k-points) on 4 vCPUs, summing to 56 min.", "r²SCAN+U search for the lowest filling of the orbitals, 2 runs (24 atoms, 12 k-points, spin-polarised, light settings): 97 s to 17 min each on 4 vCPUs (AMD EPYC).", "r²SCAN+U relaxation (24 atoms, 96 k-points, spin-polarised, 8 steps): 11 min on 16 vCPUs (Intel Xeon).", "PBEsol+U single point, with its SCF unconverged (24 atoms, 36 k-points, spin-polarised): 12 min on 4 vCPUs (AMD EPYC).", "PBEsol+U single point, 2 runs (24 atoms, spin-polarised): 2.2 min (96 k-points) and 6.7 min (36 k-points) on 16 vCPUs.", "PBEsol+U single point, 3 runs (24 atoms, spin-polarised): from 45 s (12 k-points, light settings) to 3.4 min (36 k-points) on 4 vCPUs (Intel Xeon), summing to 4.9 min.", "PBEsol+U search for the lowest filling of the orbitals, 2 runs (24 atoms, 12 k-points, spin-polarised, light settings): 72 s to 22 min each on 4 vCPUs.", "PBEsol+U relaxation (24 atoms, 45 k-points, spin-polarised, 8 steps): 8.5 min on 16 vCPUs (Intel Xeon).", "PBEsol+U single point with band energies, 2 runs (24 atoms, 96 k-points, spin-polarised): 58 s (bands at 15 k-points) and 2.6 min (bands at 55 k-points) on 16 vCPUs.", "PBEsol+U DFPT Γ-point phonons, permittivity and Born charges with their ground state (24 atoms, 80 k-points, 288-point k-mesh for the field's response in a reduced basis, spin-polarised): 1.7 h on 32 vCPUs (Intel Xeon).", "Together these used 74 vCPU-hours."]}}